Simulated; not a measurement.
{"formula": "TeSe", "space_group": "P1", "property": "point defect", "of": {"defect": "interstitial H"}, "method": {"name": "r²SCAN+rVV10 supercell at one k-point, searched from several starting structures in PBEsol, corrected for its size, and set against HSE06's band edges", "program": "VASP 6.6.1, with our DFT code for the band edges and the permittivity, and pydefect 0.10.1 for the correction", "known_error": "Hydrogen's levels were 0.07 eV from measured ones on average in eight semiconductors; formation energies were 0.5 eV off for Schottky and Frenkel pairs, nearly all in halides, and a like calculation of neutral oxygen vacancies was 0.8 eV off."}, "notes": ["Charges from +1 to −1 were calculated, in a supercell of 48 atoms whose images lie 11.5 Å apart. There, at one mean-value k-point, away from Γ, VASP relaxed 14 defect structures with PBEsol, and then, with r²SCAN+rVV10, the best at each charge that the defect held. A relaxation stops, often at its first step in the second functional, once it is predicted to gain under 4 meV more in the first or 8 meV in the second, and that gain is counted. One that runs out of steps may have up to 50 meV left. The size correction (after Kumagai and Oba) uses a static permittivity of 19 to 31 by axis.", "H₂ is taken as no richer than at 1000 K and 1 bar, and all else is at 0 K.", "Only its likeliest places were calculated, so a lower one may have been missed. Only the nearest neighbours are listed, so longer bonds may be left out.", "The remaining notes are on the crystal's structure and ground state.", "Without spin–orbit coupling, a narrow gap in r²SCAN+rVV10 of a compound of Sb, Te, Hg or Tl can be too wide as well as too narrow.", "With spin–orbit coupling a gap in r²SCAN+rVV10 is usually too narrow, so it needn't be nearer the real one than the gap without."], "structure": {"cell": {"a": 4.314, "b": 4.361, "c": 10.986, "alpha": 89.07, "beta": 89.46, "gamma": 61.12}, "sites": [["Te", "1a", 0, 0, 0], ["Te", "1a", 0.0043, 0.9924, 0.5149], ["Te", "1a", 0.7362, 0.7229, 0.336], ["Se", "1a", 0.5047, 0.2229, 0.1666], ["Se", "1a", 0.504, 0.23, 0.6816], ["Se", "1a", 0.7339, 0.7725, 0.8357]], "relaxed_in": "r²SCAN+rVV10", "starting_structure": "a calculated one from the Materials Project"}, "values": {"host_band_gap_eV": 1.02, "stable_charges": [1, -1], "transition_levels": [{"charges": "+1/-1", "above_valence_band_eV": 0.74, "below_conduction_band_eV": 0.27}], "formation_energy_with_fermi_level_at_valence_band_top_eV": {"+1": 0.92, "0": 1.91, "-1": 2.4}, "formation_energy_with_fermi_level_in_mid_gap_eV": 1.42, "growth_for_these_energies": {"favours_the_defect": "most", "chemical_potentials_from_elements_at_0_K_eV": {"H": -0.71}, "in_equilibrium_with": ["H₂ gas at 1000 K and 1 bar"]}, "capture_of_a_carrier": {"charge_before": 0, "captures": "electron", "zero_phonon_line_eV": 0.52, "relaxation_energy_eV": 0.35, "mean_phonon_energy_meV": 74, "huang_rhys_factor": null, "classical_barrier_to_nonradiative_capture_eV": 0.02, "emission_peak_if_radiative_eV": null, "emission_width_at_300_K_eV": null}}, "ground_state": {"method": "r²SCAN+rVV10", "program": "our DFT code", "energy_above_hull_meV_per_atom": 2, "magnetic_order": "none"}, "notes_on_the_results": {"notes": ["Aligned by the mean electrostatic potential, HSE06's valence-band top lies 0.19 eV below r²SCAN+rVV10's, and its conduction-band bottom 0.20 eV above r²SCAN+rVV10's, whose gap is 0.63 eV with the supercell's settings. These values leave out spin–orbit coupling, which narrows the ground state's gap by 0.14 eV. Unless it is said below, a deep level stays put while those edges move, so its depth changes by that edge's shift.", "The level (+1/−1) takes more than one electron at once (negative U), and there the charge 0 lies 0.25 eV higher.", "At a charge of +1, it has 1 Se at 1.48 Å. At a charge of −1, it has 1 Te at 1.73 Å and 1 Se at 2.09 Å.", "At a charge of 0 the defect can capture an electron from the conduction-band bottom, which frees 0.52 eV. The atoms then move, by 5.6 amu^½ Å in mass-weighted distance, and give 0.35 eV to phonons, so the emission peaks at 0.18 eV. By the forces that set off that motion, the phonons' mean energy is 74 meV, and so the Huang–Rhys factor is 4.7. That makes the band 0.38 eV wide at half its height in the cold, and 0.40 eV at 300 K. The two states' parabolas cross 0.02 eV up, which is the classical barrier to capture without light. Any error in HSE06's gap passes into these energies. This capture is at the level (0/−1), 0.49 eV above the valence-band top and 0.52 eV below the conduction-band bottom. That isn't among the levels above, since the state at a charge of 0 misses being stable by 0.25 eV where it comes nearest. In that state, with one unpaired electron and 38% of the atoms' spin on one Se, it has 1 Te at 1.84 Å and 1 Se at 1.85 Å. Stiff modes rule the phonons' mean energy, and far softer ones the atoms' motion, so that Huang–Rhys factor can't be trusted. By these energies so much of what the capture frees goes to phonons that it would hardly give light, so its peak and width are only for information. In our tests in GaN, this method's emission peaks were 0.15 to 0.9 eV too low."]}, "run_times": {"this_property": ["Our DFT code, r²SCAN single point, 2 runs (6 atoms): 10 s (50 k-points) and 26 s (252 k-points) on 4 vCPUs (Intel Xeon).", "Our DFT code, r²SCAN single point with band energies, 5 runs (6 atoms): from 14 s (140 k-points, bands at 15 k-points) to 56 s (140 k-points, bands at 370 k-points) on 4 vCPUs, summing to 2.3 min.", "Our DFT code, r²SCAN single point with band energies (6 atoms, 140 k-points, bands at 15 k-points): 5 s on 16 vCPUs (AMD EPYC).", "Our DFT code, HSE06 single point with band energies (6 atoms, 96 k-points, bands at 7 k-points): 4.0 min on 16 vCPUs (AMD EPYC).", "Our DFT code, r²SCAN DFPT Γ-point phonons, permittivity and Born charges with their ground state (6 atoms, 252 k-points, further k-points of its own for the field's response): 3.2 min on 16 vCPUs (AMD EPYC).", "pydefect, finite-size charge corrections, 16 runs: 2 to 3 s each on 4 vCPUs (AMD EPYC), summing to 38 s.", "Its runs, timed or not, include those on the perfect crystal, and any on an element, but not those behind its hull of competing phases."]}}